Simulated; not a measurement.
{"material": "amorphous Al₀.₇Ga₀.₃O₁.₀₉N₀.₂₇ on Ge", "family": "amorphous insulators on silicon, germanium and other cubic channels", "design": {"channel": "Ge", "host": "Al", "guest": "Ga", "share": 0.3, "nitrogen": 0.2}, "what": "one cell of amorphous Al₀.₇Ga₀.₃O₁.₀₉N₀.₂₇", "formula": "Al37Ga16N15O57", "method": "Quenched from the melt with the learned potential PET-MAD, which also gave the vibrations, and relaxed with its cell in r²SCAN (our DFT code). The gap with vibrations is from one snapshot, so its difference from the gap at rest is noisy. A gap is at Γ. It passes over one filled level for every 20 anions, and up to as many empty ones that are spread over fewer than ten atoms. Our DFT code is version 0.2.0, and VASP is version 6.6.1, in our patched build r10. PET-MAD gives forces in two ways, as the gradient of its energy and by a quicker direct prediction, which needn't agree with it. This cell was quenched with the gradient, and the glasses in the method's own check against measurements with the direct forces. The optical permittivity is from r²SCAN in VASP.", "check_against_measurements": {"summary": "This method failed its check, against internal photoemission from one group on 12 channels and photoemission from seven groups on silicon. Between channels, a change in the insulator's conduction edge over the channel's valence edge was 0.68 eV off (root mean square), where 0.5 was allowed and predicting no change gives 0.70. A change of insulator was 0.69 eV off for electrons, against 0.64, and 0.87 for holes, against 0.92. Without silica, both were about twice as far off as predicting no change. Against internal photoemission, the conduction edges of insulators other than silica lay 0.5 eV too low on silicon, on average, and 0.5 eV too high on germanium. Barriers for holes were 0.7 eV too high on average, and Al₂O₃'s and HfO₂'s on silicon 0.9 to 2.3 eV too high. Nine of the alloy channels weren't compared, SiGe among them. The channel's gap, which the barrier for electrons subtracts, is unchecked, as are the density, the permittivity and the bonds.", "properties": {}}, "caveats": ["By our own rule, a cell is partly crystallised if its cations' strongest Bragg peak is over half a perfect crystal's. Glassy ones have 0.15 to 0.4 of it, and some lie between.", "The hybrid's gaps of these glasses can miss those of real films by about 2 eV either way. Silica's is 9.9 eV against a measured 8.9 (Afanas'ev and Stesmans, 2000)."], "quench_ps": 14.7, "partly_crystallised": false, "density_g_cm3": 3.672, "optical_permittivity_zz": 3.274, "gap_ev": {"r2scan": 3.038, "hse06": 3.984, "dielectric_dependent_pbe0": 5.204, "dielectric_dependent_pbe0_with_vibrations": 5.088}, "cations": {"Al": {"anions_around": 4.27, "median_bond_angstrom": 1.818}, "Ga": {"anions_around": 4.25, "median_bond_angstrom": 1.917}}, "largest_force_left_ev_angstrom": 0.024, "structure_from_learned_potential": {"lattice_angstrom": [[11.364, 0.0, 0.0], [0.0, 11.364, 0.0], [0.0, 0.0, 11.364]], "sites_fractional": [["Al", 0.3661, 0.8017, 0.313], ["O", 0.4454, 0.9995, 0.8366], ["O", 0.6579, 0.8634, 0.0374], ["O", 0.7347, 0.4304, 0.7839], ["Al", 0.4215, 0.5857, 0.1609], ["N", 0.0738, 0.0946, 0.2901], ["O", 0.6748, 0.8957, 0.4629], ["Al", 0.4013, 0.3156, 0.2921], ["Ga", 0.7184, 0.5482, 0.5283], ["Ga", 0.1656, 0.8013, 0.7557], ["Al", 0.8766, 0.8419, 0.7305], ["O", 0.119, 0.2543, 0.5909], ["O", 0.6284, 0.5754, 0.6682], ["Al", 0.4504, 0.1379, 0.7111], ["N", 0.9828, 0.2998, 0.3972], ["Ga", 0.9805, 0.0457, 0.1597], ["O", 0.6298, 0.0555, 0.2605], ["N", 0.8725, 0.9179, 0.8839], ["O", 0.9238, 0.3283, 0.6679], ["O", 0.5444, 0.8003, 0.6599], ["N", 0.0949, 0.3097, 0.1032], ["Al", 0.0974, 0.259, 0.2706], ["O", 0.1467, 0.6565, 0.4325], ["Ga", 0.0251, 0.9227, 0.9549], ["O", 0.7563, 0.9425, 0.6724], ["Al", 0.6962, 0.5894, 0.0587], ["O", 0.1068, 0.2253, 0.8098], ["O", 0.8316, 0.0737, 0.3382], ["Al", 0.6138, 0.7923, 0.1718], ["O", 0.4958, 0.8612, 0.2465], ["Al", 0.023, 0.4389, 0.025], ["Al", 0.8871, 0.7755, 0.175], ["O", 0.994, 0.8446, 0.4257], ["Al", 0.732, 0.5922, 0.7813], ["Al", 0.8059, 0.0883, 0.6413], ["O", 0.9051, 0.5172, 0.3604], ["Ga", 0.2755, 0.0216, 0.8743], ["Al", 0.2526, 0.5534, 0.3671], ["O", 0.8238, 0.0818, 0.102], ["O", 0.2634, 0.1283, 0.0003], ["Al", 0.7264, 0.9579, 0.3357], ["Al", 0.8116, 0.0743, 0.9362], ["Al", 0.6304, 0.2942, 0.509], ["O", 0.6901, 0.4427, 0.0554], ["O", 0.3974, 0.7979, 0.4674], ["Al", 0.2331, 0.2563, 0.6946], ["O", 0.9211, 0.3722, 0.9336], ["Al", 0.0001, 0.5423, 0.2461], ["O", 0.2843, 0.4027, 0.6875], ["Al", 0.3889, 0.404, 0.5613], ["O", 0.3459, 0.6312, 0.0263], ["O", 0.0171, 0.0861, 0.9995], ["N", 0.227, 0.8673, 0.2681], ["O", 0.5204, 0.2613, 0.4015], ["Ga", 0.4882, 0.6842, 0.5485], ["O", 0.6704, 0.6493, 0.9115], ["Al", 0.0454, 0.9294, 0.5462], ["O", 0.2472, 0.278, 0.2814], ["Al", 0.4746, 0.024, 0.2409], ["O", 0.7874, 0.2939, 0.2201], ["O", 0.9751, 0.8894, 0.1152], ["O", 0.0024, 0.6938, 0.2318], ["Al", 0.6146, 0.9264, 0.5986], ["O", 0.4358, 0.1807, 0.2092], ["Al", 0.2342, 0.5679, 0.9386], ["N", 0.4906, 0.49, 0.8705], ["Al", 0.8468, 0.3783, 0.346], ["Al", 0.5742, 0.4253, 0.7486], ["O", 0.2699, 0.4123, 0.9603], ["O", 0.0752, 0.5177, 0.5918], ["Ga", 0.7762, 0.788, 0.9406], ["O", 0.754, 0.2441, 0.9511], ["N", 0.7558, 0.8139, 0.2648], ["O", 0.0962, 0.5659, 0.9993], ["O", 0.3024, 0.136, 0.7609], ["N", 0.3701, 0.0268, 0.3747], ["O", 0.4799, 0.7995, 0.896], ["N", 0.4023, 0.4231, 0.1583], ["O", 0.4625, 0.0101, 0.0752], ["O", 0.3068, 0.8558, 0.6801], ["O", 0.9192, 0.464, 0.1372], ["Ga", 0.4384, 0.1355, 0.4727], ["Al", 0.5439, 0.9415, 0.9608], ["N", 0.9589, 0.0699, 0.5792], ["Ga", 0.2356, 0.3961, 0.1426], ["Al", 0.343, 0.9293, 0.5336], ["Ga", 0.7476, 0.7454, 0.4189], ["O", 0.5561, 0.2438, 0.7687], ["O", 0.6517, 0.0544, 0.9132], ["O", 0.3445, 0.4296, 0.4121], ["Ga", 0.9646, 0.1329, 0.4216], ["Ga", 0.122, 0.2099, 0.9731], ["O", 0.4832, 0.2515, 0.9851], ["O", 0.3689, 0.575, 0.5815], ["O", 0.8334, 0.7067, 0.7892], ["O", 0.7042, 0.1712, 0.5641], ["O", 0.5417, 0.3898, 0.5968], ["O", 0.216, 0.642, 0.7944], ["O", 0.7335, 0.3977, 0.4564], ["O", 0.3538, 0.6452, 0.288], ["Ga", 0.0014, 0.6756, 0.5338], ["Al", 0.0068, 0.1921, 0.6911], ["Al", 0.6089, 0.2046, 0.9083], ["O", 0.8226, 0.6874, 0.0654], ["N", 0.8345, 0.6693, 0.5359], ["Ga", 0.4972, 0.6425, 0.9417], ["N", 0.0279, 0.8095, 0.6583], ["Al", 0.4391, 0.8571, 0.7599], ["O", 0.6093, 0.6454, 0.4436], ["Al", 0.427, 0.4003, 0.9872], ["Al", 0.8421, 0.3203, 0.8104], ["Al", 0.0229, 0.3725, 0.5484], ["Al", 0.2108, 0.0075, 0.3425], ["N", 0.482, 0.0238, 0.5979], ["N", 0.1693, 0.9002, 0.8853], ["O", 0.1895, 0.9742, 0.5044], ["O", 0.3716, 0.2376, 0.5872], ["O", 0.8598, 0.1533, 0.7817], ["Al", 0.8109, 0.358, 0.0653], ["N", 0.5629, 0.6495, 0.1215], ["Ga", 0.2232, 0.5493, 0.6628], ["O", 0.1516, 0.4962, 0.257], ["Al", 0.7503, 0.1456, 0.221], ["Al", 0.4005, 0.1507, 0.0658], ["Ga", 0.1067, 0.7798, 0.3234]]}, "structure_after_r2scan": {"lattice_angstrom": [[11.202, 0.083, -0.073], [0.083, 11.461, -0.148], [-0.073, -0.148, 11.401]], "sites_fractional": [["Al", 0.3709, 0.7979, 0.3157], ["O", 0.4453, 0.9946, 0.8355], ["O", 0.6552, 0.858, 0.0347], ["O", 0.7297, 0.4351, 0.7744], ["Al", 0.4234, 0.5828, 0.1627], ["N", 0.0767, 0.0943, 0.2895], ["O", 0.6776, 0.8958, 0.4612], ["Al", 0.4014, 0.3164, 0.2931], ["Ga", 0.7275, 0.5533, 0.5145], ["Ga", 0.1678, 0.8041, 0.7537], ["Al", 0.8741, 0.8435, 0.7281], ["O", 0.1251, 0.256, 0.5915], ["O", 0.6283, 0.5893, 0.6458], ["Al", 0.4547, 0.1371, 0.712], ["N", 0.9874, 0.2994, 0.3965], ["Ga", 0.9832, 0.0361, 0.164], ["O", 0.6275, 0.0548, 0.2639], ["N", 0.8704, 0.9153, 0.885], ["O", 0.9315, 0.3412, 0.6596], ["O", 0.5514, 0.8058, 0.6627], ["N", 0.0882, 0.3113, 0.102], ["Al", 0.0963, 0.2565, 0.2671], ["O", 0.1474, 0.6616, 0.4347], ["Ga", 0.0257, 0.9225, 0.9527], ["O", 0.7597, 0.9497, 0.671], ["Al", 0.6991, 0.5848, 0.0507], ["O", 0.1059, 0.2284, 0.81], ["O", 0.8278, 0.08, 0.3479], ["Al", 0.6145, 0.7904, 0.1686], ["O", 0.4949, 0.8598, 0.2435], ["Al", 0.0146, 0.439, 0.0208], ["Al", 0.8892, 0.7759, 0.1682], ["O", 0.9912, 0.8637, 0.4168], ["Al", 0.7205, 0.5969, 0.7687], ["Al", 0.806, 0.0945, 0.6413], ["O", 0.9004, 0.5138, 0.3588], ["Ga", 0.277, 0.0265, 0.872], ["Al", 0.2532, 0.556, 0.3679], ["O", 0.8213, 0.0587, 0.1195], ["O", 0.2565, 0.1285, 0.0023], ["Al", 0.7292, 0.9594, 0.3369], ["Al", 0.8119, 0.0659, 0.9577], ["Al", 0.6308, 0.2985, 0.5115], ["O", 0.685, 0.439, 0.0475], ["O", 0.4079, 0.7969, 0.4688], ["Al", 0.2379, 0.2611, 0.6983], ["O", 0.91, 0.3699, 0.93], ["Al", 0.9945, 0.5424, 0.2464], ["O", 0.2869, 0.4069, 0.6902], ["Al", 0.3906, 0.4056, 0.5641], ["O", 0.3411, 0.6273, 0.0308], ["O", 0.0021, 0.0867, 0.0004], ["N", 0.2282, 0.862, 0.2732], ["O", 0.5171, 0.2647, 0.4054], ["Ga", 0.5024, 0.6805, 0.5507], ["O", 0.6668, 0.6446, 0.9058], ["Al", 0.0454, 0.9325, 0.5453], ["O", 0.2459, 0.2827, 0.2775], ["Al", 0.4723, 0.0221, 0.2406], ["O", 0.7875, 0.2911, 0.2218], ["O", 0.9863, 0.8821, 0.1114], ["O", 0.997, 0.6922, 0.2366], ["Al", 0.6171, 0.9276, 0.5971], ["O", 0.4348, 0.1795, 0.2117], ["Al", 0.2284, 0.5662, 0.9399], ["N", 0.4862, 0.4845, 0.874], ["Al", 0.8473, 0.3745, 0.3477], ["Al", 0.5696, 0.4033, 0.7623], ["O", 0.2657, 0.4121, 0.9639], ["O", 0.0833, 0.5198, 0.5886], ["Ga", 0.7744, 0.784, 0.935], ["O", 0.7535, 0.2231, 0.9843], ["N", 0.7582, 0.8165, 0.2598], ["O", 0.0851, 0.5637, 0.9898], ["O", 0.3089, 0.1443, 0.768], ["N", 0.3717, 0.0271, 0.3746], ["O", 0.4729, 0.7943, 0.8972], ["N", 0.4028, 0.4216, 0.1606], ["O", 0.4573, 0.0086, 0.0751], ["O", 0.3087, 0.8528, 0.6774], ["O", 0.9117, 0.4661, 0.1343], ["Ga", 0.4393, 0.1366, 0.4733], ["Al", 0.5406, 0.9383, 0.9617], ["N", 0.9614, 0.0752, 0.5798], ["Ga", 0.2323, 0.3965, 0.1428], ["Al", 0.3475, 0.9276, 0.5341], ["Ga", 0.7528, 0.7479, 0.4115], ["O", 0.5629, 0.2389, 0.7792], ["O", 0.6513, 0.0466, 0.9176], ["O", 0.3419, 0.431, 0.416], ["Ga", 0.9675, 0.1342, 0.423], ["Ga", 0.1111, 0.2079, 0.9725], ["O", 0.4797, 0.2468, 0.9881], ["O", 0.3749, 0.5776, 0.5846], ["O", 0.8246, 0.7101, 0.7806], ["O", 0.7018, 0.1755, 0.5644], ["O", 0.5429, 0.3876, 0.6079], ["O", 0.2158, 0.6455, 0.7983], ["O", 0.733, 0.3976, 0.4561], ["O", 0.3572, 0.6424, 0.291], ["Ga", 0.0074, 0.672, 0.5379], ["Al", 0.0085, 0.1983, 0.6872], ["Al", 0.6119, 0.1962, 0.9208], ["O", 0.8243, 0.686, 0.0582], ["N", 0.8411, 0.6745, 0.5293], ["Ga", 0.4923, 0.6392, 0.9445], ["N", 0.0281, 0.8117, 0.6546], ["Al", 0.4402, 0.8519, 0.7612], ["O", 0.6153, 0.6471, 0.4289], ["Al", 0.4252, 0.3972, 0.9907], ["Al", 0.8491, 0.3344, 0.7918], ["Al", 0.0325, 0.3747, 0.5441], ["Al", 0.2115, 0.0033, 0.3456], ["N", 0.4833, 0.0254, 0.5959], ["N", 0.1697, 0.9083, 0.88], ["O", 0.1926, 0.9745, 0.5072], ["O", 0.3748, 0.2387, 0.5915], ["O", 0.8572, 0.1736, 0.7726], ["Al", 0.8057, 0.3522, 0.0682], ["N", 0.5641, 0.6467, 0.1177], ["Ga", 0.2316, 0.5547, 0.6653], ["O", 0.1498, 0.5012, 0.2559], ["Al", 0.7479, 0.1443, 0.2262], ["Al", 0.3959, 0.1504, 0.069], ["Ga", 0.1035, 0.7817, 0.3258]]}, "run_times": ["r²SCAN and HSE06 on the channel's crystal in our DFT code (8 atoms): 44 s on 16 vCPUs (Intel Xeon).", "melt and quench of the insulator on the channel with PET-MAD, 10 runs (261 atoms): 768 to 1,365 s each on 16 vCPUs (AMD EPYC, Intel Xeon).", "r²SCAN relaxation of the stack in our DFT code, 10 runs (261 atoms): 346 to 709 s each on 16 vCPUs (Intel Xeon).", "melt, quench and vibrations of the glass with PET-MAD, on its energy's gradient, 6 runs (125 atoms): 3,191 to 5,780 s each on 4 vCPUs (AMD EPYC, Intel Xeon).", "r²SCAN relaxation of the glass in our DFT code, 6 runs (125 atoms): 97 to 884 s each on 16 vCPUs (AMD EPYC, Intel Xeon).", "levels of the glass in our DFT code, once with HSE06 and twice with dielectric-dependent PBE0, 6 runs (125 atoms): 226 to 333 s each on 16 vCPUs (AMD EPYC, Intel Xeon)."]}